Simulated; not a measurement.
{"formula": "HfZrTiNiPd3As4", "space_group": "Pm", "property": "relaxed structure and formation energy", "method": {"name": "r²SCAN", "program": "dft", "known_error": "On compounds other than oxides and halides in our tests, it missed measured formation enthalpies by 0.06 eV per atom and volumes by 1.6% on average. Its competing phases and elements may have used any of our builds. Put on one zero, their energies agreed within 0.13 meV per atom in nine of ten, but about one magnetic run in fifty ended in another state."}, "notes": ["A learned potential took the relaxation's first steps, and DFT finished it. No distortion of lower symmetry was looked for, except any that an order of spins or orbitals brings, so the crystal may be unstable against one.", "The values with spin–orbit coupling rest on a further run, with no atom moved. All the others leave it out.", "The hull is built from a list of measured and predicted phases of these elements, in the same method. Most of those were relaxed by a learned potential and then loosely by DFT, which in a few left the potential's cell as it was.", "In our tests the cohesive energies of 22 transition metals missed by 0.4 eV per atom on average, and a compound carries its elements' errors in proportion.", "The states at the Fermi level are averaged over about 0.1 eV.", "A label such as Pd1 counts that element's sites, in the structure's order.", "The formation energy is relative to hcp Hf, ω-Zr (lower in r²SCAN than its usual form), ω-Ti (lower in r²SCAN than its usual form), ferromagnetic fcc Ni, fcc Pd (ferromagnetic in r²SCAN, unlike the real metal; the moments lower that metal by about 10 meV per Pd atom) and black As (not its usual form).", "Our list of phases has no other structure of this formula, so none was compared."], "structure": {"cell": {"a": 6.468, "b": 3.841, "c": 7.567, "beta": 90.19}, "sites": [["Hf", "1a", 0, 0, 0], ["Zr", "1b", 0.0823, 0.5, 0.3827], ["Ti", "1b", 0.5795, 0.5, 0.5064], ["Ni", "1a", 0.9123, 0, 0.6357], ["Pd", "1a", 0.3988, 0, 0.251], ["Pd", "1b", 0.1726, 0.5, 0.7516], ["Pd", "1b", 0.6954, 0.5, 0.1156], ["As", "1a", 0.3144, 0, 0.5762], ["As", "1a", 0.7899, 0, 0.3353], ["As", "1b", 0.2938, 0.5, 0.062], ["As", "1b", 0.7726, 0.5, 0.7922]], "relaxed_in": "r²SCAN", "before_relaxation": {"source": "a calculated one from the Open Quantum Materials Database", "space_group": "Pm", "cell": {"a": 6.471, "b": 3.875, "c": 7.612, "beta": 90.16}, "sites": [["Hf", "1a", 0, 0, 0], ["Zr", "1b", 0.0812, 0.5, 0.3799], ["Ti", "1b", 0.5778, 0.5, 0.5043], ["Ni", "1a", 0.9068, 0, 0.6352], ["Pd", "1a", 0.3973, 0, 0.2484], ["Pd", "1b", 0.172, 0.5, 0.7499], ["Pd", "1b", 0.6951, 0.5, 0.1167], ["As", "1a", 0.3145, 0, 0.5758], ["As", "1a", 0.7882, 0, 0.3339], ["As", "1b", 0.2962, 0.5, 0.0587], ["As", "1b", 0.7674, 0.5, 0.7927]]}}, "values": {"formation_energy_eV_per_atom": -0.832, "energy_above_hull_meV_per_atom": 17, "cohesive_energy_eV_per_atom": 4.94, "band_gap_eV": 0.0, "states_at_fermi_level_per_eV_per_atom": 0.11, "unenhanced_sommerfeld_coefficient_mJ_per_K2_per_mol_of_atoms": 0.25, "density_g_per_cm3": 8.79, "volume_Å3_per_atom": 17.09, "magnetic_order": "none", "formation_energy_with_spin_orbit_eV_per_atom": -0.83, "band_gap_with_spin_orbit_eV": 0.0, "states_at_fermi_level_with_spin_orbit_per_eV_per_atom": 0.11, "dimensions_of_bonding": 3, "is_polar": true, "nearest_neighbours_Å": {"Ni–As": 2.4, "Pd–As": 2.47, "Ti–As": 2.49, "Zr–As": 2.72, "Hf–As": 2.74}, "neighbours": {"Hf": "5 As (2 at 2.74 and 3 at 2.88 Å), 1 Ni at 2.81 Å, 5 Pd (2 at 2.89, 2 at 2.91 and 1 at 3.20 Å) and 2 Zr at 3.51 Å [1 more As at 3.80 Å]", "Zr": "5 As (2 at 2.72, 1 at 2.79 and 2 at 2.84 Å), 4 Pd (1 at 2.85, 2 at 2.98 and 1 at 3.21 Å), 2 Ni at 2.93 Å, 2 Ti at 3.35 and 3.39 Å and 2 Hf at 3.51 Å [1 more As at 3.69 Å]", "Ti": "5 As (1 at 2.49, 2 at 2.63 and 2 at 2.69 Å), 4 Pd (2 at 2.96, 1 at 3.05 and 1 at 3.23 Å), 2 Ni at 3.04 Å and 2 Zr at 3.35 and 3.39 Å", "Ni": "4 As (1 at 2.40, 2 at 2.43 and 1 at 2.64 Å), 2 Pd at 2.70 Å, 1 Hf at 2.81 Å, 2 Zr at 2.93 Å and 2 Ti at 3.04 Å [NiAs₄ tetrahedron, angles 99 to 117°]", "Pd1": "4 As (2 at 2.49, 1 at 2.52 and 1 at 2.61 Å), 2 Pd at 2.90 Å, 2 Ti at 2.96 Å, 2 Zr at 2.98 Å and 1 Hf at 3.20 Å", "Pd2": "4 As (1 at 2.47, 2 at 2.51 and 1 at 2.61 Å), 2 Ni at 2.70 Å, 1 Zr at 2.85 Å, 2 Hf at 2.91 Å and 1 Ti at 3.23 Å [PdAs₄ tetrahedron, angles 100 to 115°]", "Pd3": "4 As (1 at 2.50, 2 at 2.61 and 1 at 2.63 Å), 2 Hf at 2.89 Å, 2 Pd at 2.90 Å, 1 Ti at 3.05 Å and 1 Zr at 3.21 Å", "As1": "3 Pd (2 at 2.51 and 1 at 2.52 Å), 2 Ti at 2.63 Å, 1 Ni at 2.64 Å and 2 Zr at 2.84 Å", "As2": "1 Ni at 2.40 Å, 3 Pd at 2.61 Å, 2 Ti at 2.69 Å, 2 Zr at 2.72 Å and 1 Hf at 2.88 Å", "As3": "4 Pd (1 at 2.47, 2 at 2.49 and 1 at 2.63 Å), 2 Hf at 2.74 Å and 1 Zr at 2.79 Å", "As4": "2 Ni at 2.43 Å, 1 Ti at 2.49 Å, 2 Pd at 2.50 and 2.61 Å and 2 Hf at 2.88 Å"}, "shortest_distances_of_other_pairs_Å": {"Hf–Hf": 3.84, "Zr–Zr": 3.84, "Ti–Ti": 3.84, "Ni–Ni": 3.84}, "lowest_mixture_of_other_formulas": [{"formula": "Zr3Pd4As4", "space_group": "Pm", "share_of_atoms": 0.333, "formation_energy_eV_per_atom": -0.934, "structure_is_from": "OQMD"}, {"formula": "Hf3Pd4As4", "space_group": "Pm", "share_of_atoms": 0.308, "formation_energy_eV_per_atom": -0.847, "structure_is_from": "OQMD"}, {"formula": "Ti3Ni4As4", "space_group": "Pm", "share_of_atoms": 0.25, "formation_energy_eV_per_atom": -0.76, "structure_is_from": "OQMD"}, {"formula": "HfPd5As", "space_group": "P4/mmm", "share_of_atoms": 0.048, "formation_energy_eV_per_atom": -0.684, "structure_is_from": "Alexandria"}, {"formula": "TiAs", "space_group": "P6_3/mmc", "share_of_atoms": 0.045, "formation_energy_eV_per_atom": -1.06, "structure_is_from": "the Materials Project"}, {"formula": "PdAs2", "space_group": "Pa-3", "share_of_atoms": 0.015, "formation_energy_eV_per_atom": -0.345, "structure_is_from": "the Materials Project"}], "energy_above_that_mixture_meV_per_atom": 17}, "notes_on_the_results": {"notes": ["Through its 5 As, Hf shares edges with 2 Hf, 2 Zr, 1 Ni and 5 Pd, and corners with 4 Ti, 3 Ni and 5 Pd. Through its 5 As, Zr shares edges with 2 Hf, 2 Zr, 2 Ti, 2 Ni and 4 Pd, and corners with 4 Ti and 8 Pd. Through its 5 As, Ti shares edges with 2 Zr, 2 Ti, 2 Ni and 4 Pd, and corners with 4 Hf, 4 Zr, 2 Ni and 6 Pd. Through its 4 As, Ni shares edges with 1 Hf, 2 Zr, 2 Ti and 2 Pd, and corners with 3 Hf, 2 Ti, 2 Ni (Ni–As–Ni 104°) and 6 Pd. Through its 4 As, Pd1 shares edges with 1 Hf, 2 Zr, 2 Ti and 2 Pd, and corners with 3 Hf, 2 Zr, 2 Ni and 6 Pd (Pd–As–Pd 101 to 129°). Through its 4 As, Pd2 shares edges with 2 Hf, 1 Zr, 1 Ti and 2 Ni, and corners with 3 Zr, 3 Ti and 8 Pd (Pd–As–Pd 100 to 129°). Through its 4 As, Pd3 shares edges with 2 Hf, 1 Zr, 1 Ti and 2 Pd, and corners with 2 Hf, 3 Zr, 3 Ti, 4 Ni and 4 Pd (Pd–As–Pd 95 to 117°).", "No lower state came from starting with parallel or opposed spins.", "It has no gap, as the valence and conduction bands overlap, by at least 0.22 eV.", "With spin–orbit coupling it has no gap, as the valence and conduction bands overlap by at least 0.19 eV. Without it there is none, as they overlap by at least 0.22 eV. The two overlaps come from different k-points, so a change in them needn't all be the coupling's."]}, "run_times": {"relaxation_and_ground_state": ["The learned potential PET-OMat, first guess at the structure, which DFT may not use (11 atoms): 13 s on 4 vCPUs (AMD EPYC).", "r²SCAN single point, 4 runs (11 atoms): from 23 s (168 k-points, light settings) to 35 s (54 k-points, spin-polarised) on 4 vCPUs (AMD EPYC), summing to 1.9 min.", "r²SCAN single point, 8 runs: from 15 s (11 atoms, 168 k-points, spin-polarised, light settings) to 43 s (22 atoms, 96 k-points, spin-polarised, light settings) on 16 vCPUs (AMD EPYC), summing to 3.9 min.", "r²SCAN relaxation (11 atoms, 210 k-points, 6 steps): 24 s on 16 vCPUs (AMD EPYC).", "r²SCAN single point with band energies, 4 runs (11 atoms, 240 k-points): from 15 s (bands at 39 k-points) to 62 s (bands at 1,109 k-points) on 16 vCPUs (AMD EPYC), summing to 2.2 min.", "r²SCAN single point with density of states (11 atoms, 96 k-points, 768-point k-mesh for the density of states): 21 s on 16 vCPUs (AMD EPYC).", "r²SCAN+SOC single point with density of states (11 atoms, 96 k-points, 768-point k-mesh for the density of states): 67 s on 16 vCPUs (AMD EPYC).", "r²SCAN+SOC single point with band energies (11 atoms, 96 k-points, bands at 16 k-points): 26 s on 16 vCPUs (AMD EPYC).", "Together these used 2.4 vCPU-hours."]}}